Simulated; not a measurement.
{"formula": "MoSb2S", "space_group": "C2/m", "property": "plasma frequency and Fermi velocity", "method": {"name": "r²SCAN", "program": "The DFT code and BoltzTraP2 26.3.1", "known_error": "In our tests on 28 metals, its plasma frequencies missed the measured ones by 13% in the median and were mostly too high, most of all in the magnets Fe and FeSn, at 1.7 and 2.6 times the measured."}, "notes": ["BoltzTraP2 interpolated the bands from 600 irreducible k-points. The sums over the Fermi surface are at 300 K, without spin–orbit coupling. The plasma frequency is Drude's, unscreened. All electrons are taken to have one mean free path λ, which isn't calculated. Correlations that make electrons heavier are left out."], "caution": "Some of these results are doubtful; see the notes after them.", "values": {"plasma_frequency_eV": 2.27, "rms_fermi_velocity_1e5_m_per_s": 5.78, "resistivity_times_mean_free_path_1e-16_ohm_m2": 68.6, "lowest_plasma_frequency_eV": 0.37, "highest_plasma_frequency_eV": 3.71, "resistivity_times_mean_free_path_along_best_axis_1e-16_ohm_m2": 28.9, "resistivity_times_mean_free_path_along_worst_axis_1e-16_ohm_m2": null}, "structure": {"cell": {"a": 36.885, "b": 6.446, "c": 6.583, "beta": 94.29}, "sites": [["Mo", "4i", 0.122, 0, 0.3278], ["Mo", "4i", 0.3779, 0, 0.6715], ["Mo", "8j", 0.1279, 0.2505, 0.6671], ["Sb", "4i", 0.0109, 0, 0.7971], ["Sb", "4i", 0.0863, 0, 0.9222], ["Sb", "4i", 0.4137, 0, 0.078], ["Sb", "4i", 0.4893, 0, 0.2032], ["Sb", "8j", 0.1629, 0.2503, 0.0729], ["Sb", "8j", 0.2389, 0.2256, 0.203], ["S", "4i", 0.1714, 0, 0.5831], ["S", "4i", 0.3285, 0, 0.4174], ["S", "8j", 0.0784, 0.25, 0.4125]], "relaxed_in": "r²SCAN", "starting_structure": "a measured one from the Crystallography Open Database"}, "ground_state": {"method": "r²SCAN", "program": "dft", "energy_above_hull_meV_per_atom": 0, "magnetic_order": "none"}, "notes_on_the_results": {"notes": ["The plasma frequency is 3.71 eV along b, 1.23 at 4° from c and 0.37 at 4° from the normal to the bc plane, with a root mean square of 2.27. On their own k-mesh, these sums have 0.14 states per eV and atom at the Fermi level.", "The resistivity times λ is 28.9 × 10⁻¹⁶ Ω m² along b, 122 at 4° from c and 1000 at 4° from the normal to the bc plane, with a harmonic mean of 68.6. A product of over 999 isn't given as a value, since it is only rough, and the k-mesh's noise can make it far too low."]}, "run_times": {"this_property": ["r²SCAN single point with band energies, 7 runs (32 atoms, 60 k-points): from 26 s (bands at 31 k-points) to 3.2 min (bands at 600 k-points) on 16 vCPUs (AMD EPYC), summing to 13 min.", "BoltzTraP2, band interpolation and Boltzmann transport, 4 runs (32 atoms, 9 bands): from 3 s (31 irreducible k-points) to 3 s (600 irreducible k-points) on 4 vCPUs (AMD EPYC), summing to 12 s.", "Together these used 3.5 vCPU-hours."]}}